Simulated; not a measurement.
{"formula": "C6H4Cu2N2S2", "space_group": "Ama2", "property": "infrared spectrum", "method": {"name": "r²SCAN+rVV10, from the harmonic vibrations at Γ and the Born charges, with the response to a field in r²SCAN", "program": "dft", "known_error": "In our tests of r²SCAN on 200 measured infrared and Raman lines of 41 crystals, half of the frequencies were within 1.6% and nine in ten within 7%, soft ones worst, but no intensity was compared with a measurement."}, "notes": ["By symmetry, the optical modes are 16A2, seen in Raman spectra alone; and 27A1 + 19B1 + 31B2, seen in both Raman and infrared spectra.", "Only a few kinds of bond are examined in naming a mode's motion, so it may also stretch others.", "The lines are at their harmonic, transverse frequencies. Stability away from Γ wasn't calculated. Intensities are areas, averaged over directions and for a mole of the formula as it's written. A relative one has the largest as 100, and is null where symmetry forbids the line. Brackets give the direction of the field that is absorbed. Only the main shares of the kinetic energy are given.", "Harmonic stretches of bonds to H lie several per cent above the real ones.", "The remaining notes are on the crystal's structure and ground state.", "r²SCAN+rVV10 puts Cu's and Ag's filled d levels too high, so such a compound's gap is typically 0.6 to 1.1 eV too narrow, and can close."], "caution": "Some of these results are doubtful; see the notes after them.", "values": {"infrared_active_lines": 77, "strongest_line_cm-1": 2137, "its_intensity_km_per_mol": 714, "total_intensity_km_per_mol": 1916, "highest_polar_longitudinal_frequency_cm-1": 3214, "lines": [{"frequency_cm-1": 22, "symmetry": "B1 (∥ a)", "relative_intensity": 0, "raman_active": true, "kinetic_energy": "S 79%", "motion": "shifts SCN groups"}, {"frequency_cm-1": 48, "symmetry": "B1 (∥ a)", "relative_intensity": 0, "raman_active": true, "kinetic_energy": "Cu 66%, S 19%"}, {"frequency_cm-1": 61, "symmetry": "B1 (∥ a)", "relative_intensity": 0, "raman_active": true, "kinetic_energy": "Cu 56%, N 18%, C 17%"}, {"frequency_cm-1": 63, "symmetry": "A2", "relative_intensity": null, "raman_active": true, "kinetic_energy": "C 55%, Cu 21%", "motion": "turns C₅H₄NS groups"}, {"frequency_cm-1": 68, "symmetry": "B2 (∥ b)", "relative_intensity": 0, "raman_active": true, "kinetic_energy": "Cu 49%, C 27%, S 16%"}, {"frequency_cm-1": 74, "symmetry": "A1 (∥ c)", "relative_intensity": 0, "raman_active": true, "kinetic_energy": "Cu 41%, C 34%", "motion": "shifts C₅H₄NS groups"}, {"frequency_cm-1": 80, "symmetry": "A2", "relative_intensity": null, "raman_active": true, "kinetic_energy": "Cu 48%, C 31%"}, {"frequency_cm-1": 86, "symmetry": "B2 (∥ b)", "relative_intensity": 0, "raman_active": true, "kinetic_energy": "Cu 68%, S 16%"}, {"frequency_cm-1": 91, "symmetry": "B1 (∥ a)", "relative_intensity": 0, "raman_active": true, "kinetic_energy": "C 44%, Cu 24%, N 20%"}, {"frequency_cm-1": 99, "symmetry": "B2 (∥ b)", "relative_intensity": 1, "raman_active": true, "kinetic_energy": "S 69%, Cu 25%"}, {"frequency_cm-1": 107, "symmetry": "B1 (∥ a)", "relative_intensity": 0, "raman_active": true, "kinetic_energy": "C 39%, Cu 35%"}, {"frequency_cm-1": 117, "symmetry": "A2", "relative_intensity": null, "raman_active": true, "kinetic_energy": "Cu 82%"}, {"frequency_cm-1": 137, "symmetry": "B2 (∥ b)", "relative_intensity": 0, "raman_active": true, "kinetic_energy": "Cu 47%, C 23%, N 21%"}, {"frequency_cm-1": 138, "symmetry": "B2 (∥ b)", "relative_intensity": 0, "raman_active": true, "kinetic_energy": "Cu 63%, C 18%"}, {"frequency_cm-1": 139, "symmetry": "A2", "relative_intensity": null, "raman_active": true, "kinetic_energy": "C 66%, N 24%", "motion": "shifts C₅H₄NS groups"}, {"frequency_cm-1": 150, "symmetry": "A1 (∥ c)", "relative_intensity": 0, "raman_active": true, "kinetic_energy": "Cu 87%"}, {"frequency_cm-1": 151, "symmetry": "B1 (∥ a)", "relative_intensity": 3, "raman_active": true, "kinetic_energy": "N 59%, C 23%, Cu 16%"}, {"frequency_cm-1": 154, "symmetry": "A1 (∥ c)", "relative_intensity": 0, "raman_active": true, "kinetic_energy": "C 40%, Cu 34%, N 18%"}, {"frequency_cm-1": 170, "symmetry": "B2 (∥ b)", "relative_intensity": 0, "raman_active": true, "kinetic_energy": "N 62%, C 20%, Cu 17%"}, {"frequency_cm-1": 179, "symmetry": "B1 (∥ a)", "relative_intensity": 0, "raman_active": true, "kinetic_energy": "N 52%, C 39%"}, {"frequency_cm-1": 184, "symmetry": "B2 (∥ b)", "relative_intensity": 0, "raman_active": true, "kinetic_energy": "N 58%, C 33%"}, {"frequency_cm-1": 211, "symmetry": "B1 (∥ a)", "relative_intensity": 0, "raman_active": true, "kinetic_energy": "C 52%, N 28%"}, {"frequency_cm-1": 225, "symmetry": "A1 (∥ c)", "relative_intensity": 0, "raman_active": true, "kinetic_energy": "C 38%, S 33%"}, {"frequency_cm-1": 225, "symmetry": "A2", "relative_intensity": null, "raman_active": true, "kinetic_energy": "C 52%, N 24%"}, {"frequency_cm-1": 227, "symmetry": "B1 (∥ a)", "relative_intensity": 0, "raman_active": true, "kinetic_energy": "S 73%"}, {"frequency_cm-1": 241, "symmetry": "B2 (∥ b)", "relative_intensity": 0, "raman_active": true, "kinetic_energy": "Cu 50%, C 28%, S 15%"}, {"frequency_cm-1": 243, "symmetry": "A1 (∥ c)", "relative_intensity": 0, "raman_active": true, "kinetic_energy": "Cu 38%, C 33%, S 19%"}, {"frequency_cm-1": 244, "symmetry": "B2 (∥ b)", "relative_intensity": 0, "raman_active": true, "kinetic_energy": "C 44%, S 21%, Cu 17%"}, {"frequency_cm-1": 279, "symmetry": "A2", "relative_intensity": null, "raman_active": true, "kinetic_energy": "S 56%, Cu 24%"}, {"frequency_cm-1": 290, "symmetry": "B2 (∥ b)", "relative_intensity": 0, "raman_active": true, "kinetic_energy": "S 77%"}, {"frequency_cm-1": 294, "symmetry": "A1 (∥ c)", "relative_intensity": 2, "raman_active": true, "kinetic_energy": "S 43%, Cu 37%", "motion": "shifts SCN groups"}, {"frequency_cm-1": 305, "symmetry": "B1 (∥ a)", "relative_intensity": 1, "raman_active": true, "kinetic_energy": "S 66%, Cu 20%"}, {"frequency_cm-1": 332, "symmetry": "A2", "relative_intensity": null, "raman_active": true, "kinetic_energy": "S 70%"}, {"frequency_cm-1": 371, "symmetry": "A1 (∥ c)", "relative_intensity": 0, "raman_active": true, "kinetic_energy": "S 60%, C 28%", "motion": "bends C₅H₄NS groups"}, {"frequency_cm-1": 373, "symmetry": "B2 (∥ b)", "relative_intensity": 0, "raman_active": true, "kinetic_energy": "S 61%, C 26%", "motion": "bends C₅H₄NS groups"}, {"frequency_cm-1": 396, "symmetry": "A2", "relative_intensity": null, "raman_active": true, "kinetic_energy": "C 68%, H 32%", "motion": "bends C₅H₄NS groups"}, {"frequency_cm-1": 398, "symmetry": "B1 (∥ a)", "relative_intensity": 0, "raman_active": true, "kinetic_energy": "C 67%, H 31%", "motion": "bends C₅H₄NS groups"}, {"frequency_cm-1": 430, "symmetry": "B1 (∥ a)", "relative_intensity": 0, "raman_active": true, "kinetic_energy": "C 70%, N 25%", "motion": "bends SCN groups"}, {"frequency_cm-1": 435, "symmetry": "B2 (∥ b)", "relative_intensity": 1, "raman_active": true, "kinetic_energy": "C 69%, N 25%", "motion": "bends SCN groups"}, {"frequency_cm-1": 450, "symmetry": "B1 (∥ a)", "relative_intensity": 1, "raman_active": true, "kinetic_energy": "C 74%, N 18%", "motion": "bends SCN groups"}, {"frequency_cm-1": 460, "symmetry": "A1 (∥ c)", "relative_intensity": 0, "raman_active": true, "kinetic_energy": "S 57%, C 26%", "motion": "bends C₅H₄NS groups"}, {"frequency_cm-1": 461, "symmetry": "B2 (∥ b)", "relative_intensity": 0, "raman_active": true, "kinetic_energy": "C 70%, N 17%", "motion": "bends SCN groups"}, {"frequency_cm-1": 465, "symmetry": "B2 (∥ b)", "relative_intensity": 0, "raman_active": true, "kinetic_energy": "S 56%, C 25%", "motion": "bends C₅H₄NS groups"}, {"frequency_cm-1": 504, "symmetry": "B1 (∥ a)", "relative_intensity": 11, "raman_active": true, "kinetic_energy": "C 54%, H 23%, N 20%", "motion": "bends C₅H₄NS groups"}, {"frequency_cm-1": 518, "symmetry": "A2", "relative_intensity": null, "raman_active": true, "kinetic_energy": "C 55%, H 22%, N 20%", "motion": "bends C₅H₄NS groups"}, {"frequency_cm-1": 674, "symmetry": "A1 (∥ c)", "relative_intensity": 0, "raman_active": true, "kinetic_energy": "C 90%", "motion": "bends C₅H₄NS groups"}, {"frequency_cm-1": 674, "symmetry": "B2 (∥ b)", "relative_intensity": 0, "raman_active": true, "kinetic_energy": "C 90%", "motion": "bends C₅H₄NS groups"}, {"frequency_cm-1": 730, "symmetry": "B2 (∥ b)", "relative_intensity": 0, "raman_active": true, "kinetic_energy": "C 68%, N 17%"}, {"frequency_cm-1": 730, "symmetry": "A1 (∥ c)", "relative_intensity": 8, "raman_active": true, "kinetic_energy": "C 68%, N 17%"}, {"frequency_cm-1": 740, "symmetry": "B1 (∥ a)", "relative_intensity": 0, "raman_active": true, "kinetic_energy": "C 63%, N 20%, H 17%", "motion": "bends C₅H₄NS groups"}, {"frequency_cm-1": 742, "symmetry": "A2", "relative_intensity": null, "raman_active": true, "kinetic_energy": "C 63%, N 20%, H 16%", "motion": "bends C₅H₄NS groups"}, {"frequency_cm-1": 811, "symmetry": "A2", "relative_intensity": null, "raman_active": true, "kinetic_energy": "N 38%, S 33%, C 24%", "motion": "stretches C–S"}, {"frequency_cm-1": 818, "symmetry": "A1 (∥ c)", "relative_intensity": 7, "raman_active": true, "kinetic_energy": "N 41%, S 35%, C 24%", "motion": "stretches C–S"}, {"frequency_cm-1": 819, "symmetry": "B1 (∥ a)", "relative_intensity": 13, "raman_active": true, "kinetic_energy": "H 71%, C 26%", "motion": "bends C₅H₄NS groups"}, {"frequency_cm-1": 828, "symmetry": "A2", "relative_intensity": null, "raman_active": true, "kinetic_energy": "H 67%, C 25%", "motion": "bends C₅H₄NS groups"}, {"frequency_cm-1": 860, "symmetry": "A2", "relative_intensity": null, "raman_active": true, "kinetic_energy": "H 79%, C 21%", "motion": "bends C₅H₄NS groups"}, {"frequency_cm-1": 867, "symmetry": "B1 (∥ a)", "relative_intensity": 0, "raman_active": true, "kinetic_energy": "H 79%, C 21%", "motion": "bends C₅H₄NS groups"}, {"frequency_cm-1": 968, "symmetry": "B1 (∥ a)", "relative_intensity": 0, "raman_active": true, "kinetic_energy": "H 76%, C 24%", "motion": "bends C₅H₄NS groups"}, {"frequency_cm-1": 970, "symmetry": "A2", "relative_intensity": null, "raman_active": true, "kinetic_energy": "H 76%, C 24%", "motion": "bends C₅H₄NS groups"}, {"frequency_cm-1": 984, "symmetry": "A2", "relative_intensity": null, "raman_active": true, "kinetic_energy": "H 68%, C 32%", "motion": "bends C₅H₄NS groups"}, {"frequency_cm-1": 985, "symmetry": "B1 (∥ a)", "relative_intensity": 0, "raman_active": true, "kinetic_energy": "H 68%, C 32%", "motion": "bends C₅H₄NS groups"}, {"frequency_cm-1": 1036, "symmetry": "B2 (∥ b)", "relative_intensity": 0, "raman_active": true, "kinetic_energy": "C 53%, N 42%"}, {"frequency_cm-1": 1038, "symmetry": "A1 (∥ c)", "relative_intensity": 2, "raman_active": true, "kinetic_energy": "C 53%, N 42%"}, {"frequency_cm-1": 1074, "symmetry": "B2 (∥ b)", "relative_intensity": 0, "raman_active": true, "kinetic_energy": "C 59%, H 37%", "motion": "bends C₅H₄NS groups"}, {"frequency_cm-1": 1076, "symmetry": "A1 (∥ c)", "relative_intensity": 4, "raman_active": true, "kinetic_energy": "C 53%, H 41%"}, {"frequency_cm-1": 1109, "symmetry": "B2 (∥ b)", "relative_intensity": 0, "raman_active": true, "kinetic_energy": "C 57%, H 36%"}, {"frequency_cm-1": 1112, "symmetry": "A1 (∥ c)", "relative_intensity": 1, "raman_active": true, "kinetic_energy": "H 61%, C 30%", "motion": "bends C₅H₄NS groups"}, {"frequency_cm-1": 1114, "symmetry": "B2 (∥ b)", "relative_intensity": 0, "raman_active": true, "kinetic_energy": "H 54%, C 38%", "motion": "bends C₅H₄NS groups"}, {"frequency_cm-1": 1117, "symmetry": "A1 (∥ c)", "relative_intensity": 11, "raman_active": true, "kinetic_energy": "C 70%, H 25%"}, {"frequency_cm-1": 1235, "symmetry": "B2 (∥ b)", "relative_intensity": 0, "raman_active": true, "kinetic_energy": "H 77%, C 22%", "motion": "bends C₅H₄NS groups"}, {"frequency_cm-1": 1236, "symmetry": "A1 (∥ c)", "relative_intensity": 6, "raman_active": true, "kinetic_energy": "H 77%, C 22%", "motion": "bends C₅H₄NS groups"}, {"frequency_cm-1": 1296, "symmetry": "A1 (∥ c)", "relative_intensity": 0, "raman_active": true, "kinetic_energy": "C 64%, N 20%, H 17%"}, {"frequency_cm-1": 1297, "symmetry": "B2 (∥ b)", "relative_intensity": 1, "raman_active": true, "kinetic_energy": "C 64%, N 19%, H 18%"}, {"frequency_cm-1": 1341, "symmetry": "A1 (∥ c)", "relative_intensity": 0, "raman_active": true, "kinetic_energy": "H 60%, C 27%", "motion": "bends C₅H₄NS groups"}, {"frequency_cm-1": 1342, "symmetry": "B2 (∥ b)", "relative_intensity": 0, "raman_active": true, "kinetic_energy": "H 59%, C 27%", "motion": "bends C₅H₄NS groups"}, {"frequency_cm-1": 1444, "symmetry": "A1 (∥ c)", "relative_intensity": 2, "raman_active": true, "kinetic_energy": "C 52%, H 41%", "motion": "stretches C–C"}, {"frequency_cm-1": 1444, "symmetry": "B2 (∥ b)", "relative_intensity": 15, "raman_active": true, "kinetic_energy": "C 53%, H 40%", "motion": "stretches C–C"}, {"frequency_cm-1": 1497, "symmetry": "B2 (∥ b)", "relative_intensity": 2, "raman_active": true, "kinetic_energy": "C 50%, H 46%"}, {"frequency_cm-1": 1499, "symmetry": "A1 (∥ c)", "relative_intensity": 17, "raman_active": true, "kinetic_energy": "C 50%, H 46%"}, {"frequency_cm-1": 1562, "symmetry": "A1 (∥ c)", "relative_intensity": 0, "raman_active": true, "kinetic_energy": "C 79%", "motion": "stretches C–C"}, {"frequency_cm-1": 1563, "symmetry": "B2 (∥ b)", "relative_intensity": 1, "raman_active": true, "kinetic_energy": "C 79%", "motion": "stretches C–C"}, {"frequency_cm-1": 1609, "symmetry": "B2 (∥ b)", "relative_intensity": 5, "raman_active": true, "kinetic_energy": "C 81%", "motion": "stretches C–C"}, {"frequency_cm-1": 1613, "symmetry": "A1 (∥ c)", "relative_intensity": 41, "raman_active": true, "kinetic_energy": "C 82%", "motion": "stretches C–C"}, {"frequency_cm-1": 2116, "symmetry": "A2", "relative_intensity": null, "raman_active": true, "kinetic_energy": "C 58%, N 41%", "motion": "stretches C–N"}, {"frequency_cm-1": 2137, "symmetry": "A1 (∥ c)", "relative_intensity": 100, "raman_active": true, "kinetic_energy": "C 59%, N 41%", "motion": "stretches C–N"}, {"frequency_cm-1": 3130, "symmetry": "A1 (∥ c)", "relative_intensity": 0, "raman_active": true, "kinetic_energy": "H 92%", "motion": "stretches C–H"}, {"frequency_cm-1": 3131, "symmetry": "B2 (∥ b)", "relative_intensity": 0, "raman_active": true, "kinetic_energy": "H 92%", "motion": "stretches C–H"}, {"frequency_cm-1": 3174, "symmetry": "A1 (∥ c)", "relative_intensity": 0, "raman_active": true, "kinetic_energy": "H 92%", "motion": "stretches C–H"}, {"frequency_cm-1": 3175, "symmetry": "B2 (∥ b)", "relative_intensity": 0, "raman_active": true, "kinetic_energy": "H 92%", "motion": "stretches C–H"}, {"frequency_cm-1": 3205, "symmetry": "A1 (∥ c)", "relative_intensity": 0, "raman_active": true, "kinetic_energy": "H 92%", "motion": "stretches C–H"}, {"frequency_cm-1": 3205, "symmetry": "B2 (∥ b)", "relative_intensity": 1, "raman_active": true, "kinetic_energy": "H 92%", "motion": "stretches C–H"}, {"frequency_cm-1": 3213, "symmetry": "B2 (∥ b)", "relative_intensity": 1, "raman_active": true, "kinetic_energy": "H 91%", "motion": "stretches C–H"}, {"frequency_cm-1": 3214, "symmetry": "A1 (∥ c)", "relative_intensity": 0, "raman_active": true, "kinetic_energy": "H 91%", "motion": "stretches C–H"}]}, "structure": {"cell": {"a": 7.119, "b": 8.472, "c": 12.84}, "sites": [["Cu", "4a", 0, 0, 0], ["Cu", "4b", 0.25, 0.1374, 0.4354], ["C", "4a", 0, 0, 0.237], ["C", "4b", 0.25, 0.1219, 0.7639], ["C", "4b", 0.25, 0.1662, 0.6605], ["C", "4b", 0.25, 0.353, 0.207], ["C", "4b", 0.25, 0.4077, 0.1056], ["C", "4b", 0.25, 0.4616, 0.2884], ["N", "4a", 0, 0, 0.1456], ["N", "4b", 0.25, 0.0621, 0.5814], ["H", "4b", 0.25, 0.2115, 0.8241], ["H", "4b", 0.25, 0.2274, 0.222], ["H", "4b", 0.25, 0.2896, 0.6391], ["H", "4b", 0.25, 0.3257, 0.0405], ["S", "4a", 0, 0, 0.3645], ["S", "4b", 0.25, 0.4006, 0.4202]], "relaxed_in": "r²SCAN+rVV10", "starting_structure": "a measured one from the Crystallography Open Database"}, "ground_state": {"method": "r²SCAN+rVV10", "program": "dft", "energy_above_hull_meV_per_atom": 237, "magnetic_order": "none"}, "notes_on_the_results": {"notes": ["The Born charges, as means over directions and each element's atoms, are 0.48 for Cu, 0.15 for C, −0.72 for N, 0.13 for H and −0.48 for S. A line's dipole needn't follow from the mean Born charges, since their principal values run from 0.12 to 0.76 for Cu, from −1.27 to 2.52 for C, from −1.63 to −0.25 for N and from −1.49 to 0.18 for S.", "The lowest vibration at Γ, at 22 cm⁻¹, is too near zero to tell whether the crystal would distort.", "The stiffness against its softest strain is too small, or too uncertain, to tell whether the structure is mechanically stable."]}, "run_times": {"this_property": ["r²SCAN+rVV10 finite-difference Γ-point phonons with their ground state (32 atoms, 48 k-points): 14 min on 16 vCPUs (Intel Xeon).", "r²SCAN DFPT permittivity and Born charges with their ground state (32 atoms, 48 k-points, further k-points of its own for the field's response): 56 s on 16 vCPUs (Intel Xeon).", "Together these used 4.1 vCPU-hours."]}}